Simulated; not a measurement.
{"formula": "Li3HoSb2", "space_group": "P-3m1", "property": "point defect", "of": {"defect": "Fe on Li's site", "site": ["Li", "2d", "1/3", "2/3", 0.1478]}, "method": {"name": "r²SCAN supercell at one k-point, searched from several starting structures in PBEsol, corrected for its size, and set against HSE06's band edges", "program": "VASP 6.6.1, with our DFT code for the band edges and the permittivity, and pydefect 0.10.1 for the correction", "known_error": "Twenty-nine levels of Ti to Cu, nearly all in tetrahedral semiconductors, were 0.2 eV from measured ones on average, but both in gaps of over 3.5 eV were 0.8 too high; formation energies were 0.5 eV off for Schottky and Frenkel pairs, nearly all in halides, and a like calculation of neutral oxygen vacancies was 0.8 eV off; those tests had no host whose gap r²SCAN closes."}, "notes": ["Charges from +3 to −1 were calculated, in a supercell of 54 atoms whose images lie 10.6 Å apart. There, at one mean-value k-point, away from Γ, VASP relaxed 28 defect structures with PBEsol, and then, with r²SCAN, the best at each charge that the defect held. A relaxation stops, often at its first step in the second functional, once it is predicted to gain under 4 meV more in the first or 8 meV in the second, and that gain is counted. One that runs out of steps may have up to 50 meV left. The size correction (after Kumagai and Oba) uses a static permittivity of 24 to 27 by axis, from our DFT code's perturbation theory with r²SCAN. That functional gives this crystal next to no gap, so the permittivity is a rough one, from a coarse k-mesh that avoids the points of high symmetry. Of two sites it is on the one that is lowest at a charge of +1, by 0.80 eV in PBEsol. Its other charges were started only there, and on another site its levels may differ.", "The remaining notes are on the crystal's structure and ground state.", "Ho is calculated as trivalent, with its 4f electrons held in the core, so their moment and levels are left out. Its PAW file is pslibrary's, regenerated with an added f projector that was set by agreement with VASP.", "The ground state's values with spin–orbit coupling are our DFT code's without it, plus the changes that VASP finds in r²SCAN, since our DFT code can't add it with our PAW files that hold 4f electrons in the core."], "caution": "Some of these results are doubtful; see the notes after them.", "structure": {"cell": {"a": 4.519, "c": 7.15}, "sites": [["Li", "1a", 0, 0, 0], ["Li", "2d", "1/3", "2/3", 0.1478], ["Ho", "1b", 0, 0, 0.5], ["Sb", "2d", "1/3", "2/3", 0.7469]], "relaxed_in": "r²SCAN", "starting_structure": "a calculated one from the Materials Project"}, "values": {"host_band_gap_eV": 0.14, "stable_charges": [0], "further_charges_may_be_stable": true, "transition_levels": [], "formation_energy_with_fermi_level_at_valence_band_top_eV": {"+2": 1.69, "+1": 1.21, "0": 0.96}, "formation_energy_with_fermi_level_in_mid_gap_eV": 0.96, "growth_for_these_energies": {"favours_the_defect": "most", "chemical_potentials_from_elements_at_0_K_eV": {"Fe": 0.0, "Li": -1.01}, "in_equilibrium_with": ["elemental Fe", "elemental Sb", "solid HoSb from the Materials Project"]}, "unpaired_electrons": {"0": 3}}, "ground_state": {"method": "r²SCAN", "program": "our DFT code", "energy_above_hull_meV_per_atom": 0, "magnetic_order_without_4f_moments": "none"}, "notes_on_the_results": {"notes": ["Aligned by the mean electrostatic potential, HSE06's valence-band top lies 0.13 eV below r²SCAN's, and its conduction-band bottom 0.01 eV below r²SCAN's, whose gap is 0.02 eV with the supercell's settings. Since its bands meet or nearly do, r²SCAN's edges needn't be the same states as HSE06's, so whatever rests on them is rough. Spin–orbit coupling is left out, and may narrow that gap by up to a few tenths of an eV. The 4f electrons of Ho are held in the core, so any band edge, level or trapping that they would bring is left out. Unless it is said below, a deep level stays put while those edges move, so its depth changes by that edge's shift.", "The defect is neutral at every Fermi level, with no level in the gap. No positive state was found to be stable in the gap (though the crossing (+1/0) lies only 0.25 eV inside the valence band).", "At a charge of 0, with three unpaired electrons and 94% of the atoms' spin on one Fe, it has 4 Sb at 2.67 to 2.81 Å and 3 Li at 2.73 to 2.85 Å, where Li had 4 Sb at 2.72 to 2.87 Å and 3 Li at 2.81 Å.", "Where Fe has a partly filled d or f shell, its levels are less sure, since r²SCAN misplaces such a shell. At a charge of +2 a state with three unpaired electrons lay lowest in PBEsol, but had some of its charge in a band. So the one that was kept, with five unpaired electrons, may be an excited state, and that charge more stable than it seems.", "With the Fermi level at the valence-band top, the formation energy is 4.14 eV at a charge of +3. By these runs that charge is never stable, and in a larger cell the defect may not keep it.", "At a charge of +1, where it isn't stable, the last carriers may be the band's own, which only so small a cell holds near the defect. Only the nearest neighbours are listed, so longer bonds may be left out.", "The remaining notes are on the crystal's structure and ground state.", "The ground state's bands, in r²SCAN, touch or overlap only slightly, and that functional can close a real gap."]}, "run_times": {"this_property": ["Our DFT code, r²SCAN single point, 2 runs (6 atoms): 8 s (100 k-points) and 14 s (384 k-points) on 4 vCPUs (Intel Xeon).", "Our DFT code, HSE06 single point with band energies (6 atoms, 144 k-points, bands at 3 k-points): 39 s on 16 vCPUs (Intel Xeon).", "Our DFT code, r²SCAN single point with band energies (6 atoms, 196 k-points, bands at 4 k-points): 10 s on 4 vCPUs (Intel Xeon).", "Our DFT code, r²SCAN DFPT permittivity and Born charges with their ground state (6 atoms, 75 k-points): 3.1 min on 4 vCPUs (Intel Xeon).", "Our DFT code, r²SCAN DFPT Γ-point phonons with their ground state (6 atoms, 75 k-points): 7.6 min on 4 vCPUs (Intel Xeon).", "pydefect, finite-size charge corrections, 29 runs: 2 to 3 s each on 4 vCPUs (Intel Xeon), summing to 63 s.", "Its runs, timed or not, include those on the perfect crystal, and any on an element, but not those behind its hull of competing phases."]}}